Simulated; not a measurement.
{"formula": "WNiP2", "space_group": "P6_3/mmc", "property": "surface energy and work function", "of": {"face": "(0 0 0 1)", "terminations": ["Ni, with P at 1.26 Å beneath it as cut", "P, with W at 1.54 Å beneath it as cut"]}, "method": {"name": "r²SCAN on a slab", "program": "dft", "known_error": "In our r²SCAN tests, work functions were 0.2 eV too low on average and up to 0.7 (37 faces of 16 crystals), and five elements' mean surface energies within 21% of measurement; compounds' are untested."}, "notes": ["The slab has no spin, so any moment that Ni would take up at the face is left out.", "The surface stress is rough: in our test on one face of a metal, it went from 0.8 to 1.9 N/m with the mesh and the thickness.", "The cut breaks 31.2 Ni–P (2.30 Å) and 10.4 W–Ni (2.79 Å) bonds per nm², for the two new faces together.", "The slab's two sides differ, so its energy and stress are their means, and any pair of numbers is in the order of the terminations.", "The slab is bare and stoichiometric. A learned potential (PET-OMat) chose its cut and starting positions, from which r²SCAN relaxed it, with its middle held. A reconstruction may have been missed, and no other thickness was tried.", "The values leave out spin–orbit coupling."], "caution": "The crystal's structure or ground state is in some doubt; see the notes after the results.", "structure": {"cell": {"a": 3.331, "c": 11.174}, "sites": [["W", "2b", 0, 0, 0.25], ["Ni", "2a", 0, 0, 0], ["P", "4f", "1/3", "2/3", 0.1127]], "relaxed_in": "r²SCAN", "starting_structure": "a calculated one from the Materials Project", "slab": {"atoms": 8, "thickness_A": 11.2, "surface_cell": {"a": 3.33, "b": 3.33, "gamma": 120.0}}}, "values": {"mean_surface_energy_J_per_m2": 1.88, "work_function_eV": [4.66, 5.74], "mean_tensile_surface_stress_averaged_over_directions_N_per_m": 3.2, "outer_atoms_move_out_from_slab_middle_A": [{"Ni": -0.14}, {"P": -0.02}]}, "ground_state": {"method": "r²SCAN", "program": "dft", "energy_above_hull_meV_per_atom": 0, "magnetic_order": "none"}, "notes_on_the_results": {"notes": ["Another cut of this face gives 1.86 J/m².", "The remaining notes are on the crystal's structure and ground state.", "Learned potentials relaxed some other structures of this formula and put them higher, and DFT didn't calculate them, so one may still be lower."]}, "run_times": {"this_property": ["The learned potential PET-OMat, first guess at the structure, which DFT may not use (8 atoms): 6 s on 4 vCPUs (Intel Xeon).", "The learned potential PET-OMat, screening and relaxations of candidate slabs, 3 runs (at most 112 atoms): from 18 s (1 face) to 2.9 min (14 faces) on 16 vCPUs, summing to 3.7 min.", "r²SCAN relaxation in a fixed cell, 3 runs (cell with vacuum, 6 steps): from 15 s (16 atoms, 77 k-points) to 68 s (48 atoms, 33 k-points) on 16 vCPUs, summing to 2.1 min.", "r²SCAN relaxation in a fixed cell (8 atoms, 121 k-points, cell with vacuum, 4 steps): 15 s on 4 vCPUs (AMD EPYC).", "r²SCAN single point (48 atoms, 68 k-points, cell with vacuum): 4 s on one H100 GPU.", "r²SCAN single point, 3 runs: from 15 s (16 atoms, 170 k-points, cell with vacuum) to 68 s (8 atoms, 2,244 k-points) on 16 vCPUs, summing to 2.1 min.", "r²SCAN single point, 4 runs: from 15 s (8 atoms, 1,734 k-points) to 1.9 min (16 atoms, 1,020 k-points) on 4 vCPUs, summing to 3.3 min.", "Together these used 2.4 vCPU-hours and 4 s of an H100.", "These runs were for 4 cuts of its faces together."]}}